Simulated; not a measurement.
{"formula": "Rb3Y3SnS8", "space_group": "R-3m", "property": "spin–orbit splittings at the band edges", "method": {"name": "r²SCAN with spin–orbit coupling", "program": "dft", "known_error": "In our tests on 11 semiconductors with no atom heavier than tellurium, r²SCAN's split-off energies were typically 5% under the measured ones (in Carrier and Wei, arXiv:cond-mat/0403409), while its gaps are usually too narrow, and its spin splittings have had only one test against measurement (Sakano et al., arXiv:1205.3005)."}, "notes": ["The bands, and so the gap, were made self-consistent with spin–orbit coupling, with no atom moved.", "The crystal has an inversion, which with time reversal keeps every level twofold, so no band's spins are split."], "caution": "The crystal's structure or ground state is in some doubt; see the notes after the results.", "structure": {"cell": {"a": 7.922, "c": 23.288}, "sites": [["Rb", "9d", 0.5, 0, 0.5], ["Y", "9e", 0.5, 0, 0], ["Sn", "3a", 0, 0, 0], ["S", "6c", 0, 0, 0.2694], ["S", "18h", 0.1583, 0.8417, 0.0623]], "relaxed_in": "r²SCAN+rVV10", "starting_structure": "a calculated one from the Alexandria database"}, "values": {"r²SCAN_gap_without_the_coupling_eV": 1.08, "r²SCAN_gap_with_the_coupling_eV": 1.05, "valence_top_at": "Γ", "conduction_bottom_at": "Γ", "valence_spin_splitting_meV": 0, "valence_spin_splitting_coefficient_α_eV_Å": 0, "conduction_spin_splitting_meV": 0, "conduction_spin_splitting_coefficient_α_eV_Å": 0}, "ground_state": {"method": "r²SCAN+rVV10", "program": "dft", "energy_above_hull_meV_per_atom": 21, "magnetic_order": "none"}, "notes_on_the_results": {"notes": ["Without the coupling, neither edge is a threefold level that lies clear of the other bands, so no split-off energy is given.", "The remaining notes are on the crystal's structure and ground state.", "At its size, the gap in r²SCAN+rVV10 is typically 20 to 40% too narrow, by our tests, and can be under half the real one."]}, "run_times": {"this_property": ["r²SCAN single point, 2 runs (15 atoms): 9 s (25 k-points) and 15 s (100 k-points) on 4 vCPUs (Intel Xeon).", "r²SCAN single point with band energies (15 atoms, 25 k-points, bands at 38 k-points): 13 s on 16 vCPUs (Intel Xeon).", "r²SCAN single point with band energies (15 atoms, 25 k-points, bands at 3 k-points): 9 s on 4 vCPUs (Intel Xeon).", "r²SCAN+SOC single point with band energies (15 atoms, 25 k-points, with a search for the band edges over many further k-points): 23 s on 16 vCPUs (Intel Xeon).", "Together these used 12 vCPU-minutes."]}}